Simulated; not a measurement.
{"formula": "La2Al3", "space_group": "Fdd2", "property": "plasma frequency and Fermi velocity", "method": {"name": "r²SCAN", "program": "The DFT code and BoltzTraP2 26.3.1", "known_error": "In our tests on 28 metals, its plasma frequencies missed the measured ones by 13% in the median and were mostly too high, most of all in the magnets Fe and FeSn, at 1.7 and 2.6 times the measured."}, "notes": ["BoltzTraP2 interpolated the bands from 957 irreducible k-points. The sums over the Fermi surface are at 300 K, without spin–orbit coupling. The plasma frequency is Drude's, unscreened. All electrons are taken to have one mean free path λ, which isn't calculated. Correlations that make electrons heavier are left out."], "caution": "The crystal's structure or ground state is in some doubt; see the notes after the results.", "structure": {"cell": {"a": 10.39, "b": 16.234, "c": 6.136}, "sites": [["La", "16b", 0.0805, 0.202, 0], ["Al", "8a", 0, 0, 0.2232], ["Al", "16b", 0.0779, 0.1237, 0.4994]], "relaxed_in": "r²SCAN", "starting_structure": "a guess, made by putting other elements into a known structure and scaling its cell"}, "values": {"plasma_frequency_eV": 2.11, "rms_fermi_velocity_1e5_m_per_s": 2.21, "resistivity_times_mean_free_path_1e-16_ohm_m2": 27.2, "lowest_plasma_frequency_eV": 1.61, "highest_plasma_frequency_eV": 2.51, "resistivity_times_mean_free_path_along_best_axis_1e-16_ohm_m2": 19.3, "resistivity_times_mean_free_path_along_worst_axis_1e-16_ohm_m2": 40.5}, "ground_state": {"method": "r²SCAN", "program": "dft", "energy_above_hull_meV_per_atom": 72, "magnetic_order": "none"}, "notes_on_the_results": {"notes": ["The plasma frequency is 2.51 eV along a, 2.10 along c and 1.61 along b, with a root mean square of 2.11. On their own k-mesh, these sums have 0.90 states per eV and atom at the Fermi level.", "The resistivity times λ is 19.3 × 10⁻¹⁶ Ω m² along a, 29.7 along c and 40.5 along b, with a harmonic mean of 27.2.", "The remaining notes are on the crystal's structure and ground state.", "Another structure of this formula, one from Alexandria in space group Cmce, lies 31 meV per atom below the crystal."]}, "run_times": {"this_property": ["r²SCAN single point with band energies, 7 runs (10 atoms, 192 k-points): from 7 s (bands at 60 k-points) to 84 s (bands at 957 k-points) on 16 vCPUs, summing to 3.5 min.", "BoltzTraP2, band interpolation and Boltzmann transport, 4 runs (10 atoms, 6 bands): from 2 s (60 irreducible k-points) to 8 s (957 irreducible k-points) on 4 vCPUs (AMD EPYC), summing to 15 s.", "Together these used 57 vCPU-minutes."]}}